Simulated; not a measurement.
{"formula": "MgGa2P2", "space_group": "P6_3/mmc", "property": "optical response and colour of a metal", "method": {"name": "r²SCAN", "program": "dft", "known_error": "In our tests on 21 metals, its reflectance near 633 nm missed the measured one by 4 percentage points in the median, but by 19 to 28 in copper, TiN and AuAl₂, and in an earlier test by 38 in VN."}, "notes": ["The spectrum is that of independent particles, without local fields or spin–orbit coupling. The free electrons' damping isn't calculated, but taken as 0.1 eV. The transitions between bands are smeared by 0.1 eV, and their lifetimes, which would smooth peaks and dips, are left out.", "A reflectance is a flat surface's at normal incidence, and the colour is that of its mirror reflection in daylight. They and ε are means over polarisations. The film is free-standing and has that mean ε, and the sunlight is AM1.5G. The sphere is far smaller than the wavelength, and a value for a range is a mean over photon energy.", "The lowest plasmon is taken as the first energy at which ε₁ rises through zero with an ε₂ under 2, or under 5 if that zero is sharp. The strongest peak of energy loss can lie far higher."], "structure": {"cell": {"a": 3.736, "c": 15.901}, "sites": [["Mg", "2a", 0, 0, 0], ["Ga", "4f", "1/3", "2/3", 0.173], ["P", "4f", "1/3", "2/3", 0.6063]], "relaxed_in": "r²SCAN", "starting_structure": "a guess, made by putting other elements into another crystal's structure, and relaxing or resizing it with learned potentials"}, "values": {"unscreened_plasma_energy_of_free_electrons_eV": 1.55, "least_unscreened_plasma_energy_over_polarisations_eV": 1.32, "polarisation_of_plasmon_and_onset": "along c", "lowest_plasmon_eV": 0.54, "interband_onset_eV": 1.83, "width_of_clear_window_above_plasmon_eV": 1.29, "reflectance_percent": {"450 nm": 42, "550 nm": 39, "633 nm": 36, "650 nm": 36}, "permittivity_at_633_nm": {"ε1": 16, "ε2": 1.3}, "interband_ε2": {"0.5 eV": 0.0, "0.75 eV": 0.03, "1 eV": 0.19, "1.25 eV": 0.21, "1.5 eV": 0.19, "2 eV": 1.6, "3 eV": 11, "5 eV": 15}, "colour_CIELAB": {"L*": 68, "a*": -1, "b*": -5, "C*": 5}, "sunlight_absorbed_by_an_opaque_piece_percent": 66, "daylight_through_a_10_nm_film_percent": 47, "width_of_hyperbolic_range_eV": 0.05, "absorption_of_a_small_sphere_in_water_um2_per_um3": {"400 to 700 nm": 2.5, "700 to 1350 nm": 0.18}, "mean_interband_ε2_from_800_to_2500_nm": 0.14}, "ground_state": {"method": "r²SCAN", "program": "dft", "energy_above_hull_meV_per_atom": 73, "magnetic_order": "none"}, "notes_on_the_results": {"notes": ["The free electrons' plasma energy is 1.55 eV (1.3 across c and 1.9 along c). The plasmon is given for light polarised along c, where the crystal conducts best. With the transitions between bands, the lowest plasmon lies at 0.54 eV, where that polarisation's ε₁ rises through zero and ε₂, with the free electrons' part, is 2.3. With such a loss a zero counts only if its width is under a fifth of its energy, and this one's width is 0.10 eV, which depends on the assumed damping. By axis, the lowest plasmons are: none under 8 eV (a zero at 0.37 eV is too damped) across c and 0.54 eV along c.", "Up to 8 eV, the mean ε₂ of the transitions between bands has a local peak of 27 at 3.9 eV. For light polarised along c, the ε₂ of the transitions between bands first reaches 1 at 1.83 eV. It stays under 1 from the plasmon up to 1.83 eV, which is a clear window of 1.29 eV.", "At 633 nm, depending on the polarisation, it reflects 34% across c and 40% along c, a contrast of 6 points.", "The absorption of a small sphere of it in water has no strong, clear peak between 0.5 and 5 eV, but rises to 37 μm² per μm³ by 5 eV. The sphere's plasmon needs ε₁ near −3.5 and a small ε₂.", "From 0.42 eV to 0.47 eV the crystal is hyperbolic: ε₁ is negative for one polarisation and positive for another, and in both larger in size than ε₂. The loss matters least at 0.44 eV, where ε is 3.1 + 1.9i across c and −6.1 + 4.2i along c. Its lower end is set by the positive ε₁, and just beyond it ε is 1.8 + 2.4i across c. Its upper end is set by the negative ε₁, and just beyond it ε is −3.2 + 3.2i along c."]}, "run_times": {"this_property": ["r²SCAN single point with independent-particle optics (10 atoms, 432 k-points, 103 bands, k·p interpolation between the k-points): 55 s on 4 vCPUs (AMD EPYC)."]}}